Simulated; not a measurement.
{"formula": "Zr5IrZn4", "space_group": "P4/mmm", "property": "plasma frequency and Fermi velocity", "method": {"name": "r²SCAN", "program": "The DFT code and BoltzTraP2 26.3.1", "known_error": "In our tests on 28 metals, its plasma frequencies missed the measured ones by 13% in the median and were mostly too high, most of all in the magnets Fe and FeSn, at 1.7 and 2.6 times the measured."}, "notes": ["BoltzTraP2 interpolated the bands from 759 irreducible k-points. The sums over the Fermi surface are at 300 K, without spin–orbit coupling. The plasma frequency is Drude's, unscreened. All electrons are taken to have one mean free path λ, which isn't calculated. Correlations that make electrons heavier are left out."], "structure": {"cell": {"a": 3.338, "c": 16.373}, "sites": [["Zr", "1a", 0, 0, 0], ["Zr", "2g", 0, 0, 0.2018], ["Zr", "2g", 0, 0, 0.4035], ["Ir", "1d", 0.5, 0.5, 0.5], ["Zn", "2h", 0.5, 0.5, 0.1004], ["Zn", "2h", 0.5, 0.5, 0.3016]], "relaxed_in": "r²SCAN", "starting_structure": "a calculated one from the Alexandria database"}, "values": {"plasma_frequency_eV": 2.85, "rms_fermi_velocity_1e5_m_per_s": 3.58, "resistivity_times_mean_free_path_1e-16_ohm_m2": 23.3, "lowest_plasma_frequency_eV": 1.8, "highest_plasma_frequency_eV": 3.24, "resistivity_times_mean_free_path_along_best_axis_1e-16_ohm_m2": 18.7, "resistivity_times_mean_free_path_along_worst_axis_1e-16_ohm_m2": 46.6}, "ground_state": {"method": "r²SCAN", "program": "dft", "energy_above_hull_meV_per_atom": 37, "magnetic_order": "none"}, "notes_on_the_results": {"notes": ["The plasma frequency is 3.24 eV in the ab plane and 1.80 along c, with a root mean square of 2.85. On their own k-mesh, these sums have 0.44 states per eV and atom at the Fermi level.", "The resistivity times λ is 18.7 × 10⁻¹⁶ Ω m² in the ab plane and 46.6 along c, with a harmonic mean of 23.3."]}, "run_times": {"this_property": ["r²SCAN single point with band energies (10 atoms, 288 k-points, bands at 56 k-points): 21 s on 4 vCPUs (AMD EPYC).", "r²SCAN single point with band energies, 6 runs (10 atoms, 288 k-points): from 9 s (bands at 128 k-points) to 22 s (bands at 759 k-points) on 16 vCPUs (AMD EPYC), summing to 96 s.", "BoltzTraP2, band interpolation and Boltzmann transport, 4 runs (10 atoms, 7 bands): from 4 s (128 irreducible k-points) to 8 s (759 irreducible k-points) on 4 vCPUs (Intel Xeon), summing to 21 s.", "Together these used 28 vCPU-minutes."]}}